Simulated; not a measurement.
{"formula": "C4H2CuN2O2", "space_group": "C2/c", "property": "electric field gradients and quadrupole couplings", "method": {"name": "r²SCAN+rVV10", "program": "dft", "known_error": "In our tests on 74 crystals, none a known magnet or with a U, 83 quadrupole couplings lay typically 10% from the measured ones, but small ones can be far off, and in four salts with nearly degenerate d orbitals Fe's Mössbauer splittings were mostly 1.6 to 3 times too large."}, "notes": ["The gradients are for atoms at rest. Vzz is the tensor's principal value of largest size. A coupling is the size of eQVzz/h, for the isotope's tabulated quadrupole moment Q (Stone, IAEA, INDC(NDS)-0833, 2021). A site's number counts its element's sites in the structure's order.", "The gradients are those of the magnetic state, whose order, uneven filling of the orbitals or slight distortion can give a site a gradient or an asymmetry that the structure's symmetry forbids. Where it makes a site's atoms differ, the largest is given. An NQR line leaves out the hyperfine field of that order, which would split it.", "Our tests had no ²H, and no ¹⁴N in a molecule. Where water or a CH₃, NH₃ or NH₄ group turns, a measured coupling is an average, and can be far smaller.", "The remaining notes are on the crystal's structure and ground state.", "r²SCAN binds monovalent Cu in oxides too weakly against divalent Cu and the metal, by about 0.1 eV for each Cu atom in our test against measurement. So it makes Cu₂O unstable against CuO and Cu, though the real one is stable.", "Without a U, the gap in r²SCAN+rVV10 of a compound with moments on an open d shell can be several times too narrow.", "r²SCAN+rVV10 can choose the wrong magnetic order, or give one to a crystal that really has none."], "caution": "Some of these results are doubtful; see the notes after them.", "structure": {"cell": {"a": 15.058, "b": 4.832, "c": 12.88, "beta": 100.56}, "sites": [["Cu", "8f", 0.2415, 0.168, 0.3526], ["C", "8f", 0.0829, 0.215, 0.9424], ["C", "8f", 0.1089, 0.3916, 0.8686], ["C", "8f", 0.1353, 0.3, 0.0377], ["C", "8f", 0.1485, 0.1958, 0.1456], ["O", "8f", 0.1141, -0.0164, 0.1724], ["O", "8f", 0.2053, 0.3468, 0.2131], ["N", "8f", 0.1731, 0.4319, 0.4174], ["N", "8f", 0.1886, 0.4875, 0.5204], ["H", "8f", 0.0331, 0.0531, 0.9277], ["H", "8f", 0.0876, 0.3969, 0.7843]], "relaxed_in": "r²SCAN+rVV10", "starting_structure": "a measured one from the Crystallography Open Database"}, "values": {"sites": {"Cu": {"Vzz_1e21_V_per_m2": -7.94, "asymmetry": 0.12, "Vzz_axis": "at 84° to its shortest bond (to N)", "isotope": "63Cu", "quadrupole_coupling_size_MHz": 42.3, "highest_NQR_line_MHz": 21.2}, "C1": {"Vzz_1e21_V_per_m2": 2.06, "asymmetry": 0.42}, "C2": {"Vzz_1e21_V_per_m2": -2.52, "asymmetry": 0.37}, "C3": {"Vzz_1e21_V_per_m2": -1.5, "asymmetry": 0.07}, "C4": {"Vzz_1e21_V_per_m2": 3.37, "asymmetry": 0.81}, "O1": {"Vzz_1e21_V_per_m2": -14.3, "asymmetry": 0.13, "isotope": "17O", "quadrupole_coupling_size_MHz": 8.87, "highest_NQR_line_MHz": 2.65}, "O2": {"Vzz_1e21_V_per_m2": 9.92, "asymmetry": 0.43, "isotope": "17O", "quadrupole_coupling_size_MHz": 6.14, "highest_NQR_line_MHz": 1.78}, "N1": {"Vzz_1e21_V_per_m2": 6.11, "asymmetry": 0.46, "isotope": "14N", "quadrupole_coupling_size_MHz": 3.02, "highest_NQR_line_MHz": 2.61}, "N2": {"Vzz_1e21_V_per_m2": 6.09, "asymmetry": 0.44, "isotope": "14N", "quadrupole_coupling_size_MHz": 3.01, "highest_NQR_line_MHz": 2.59}, "H1": {"Vzz_1e21_V_per_m2": 2.98, "asymmetry": 0.06, "isotope": "2H", "quadrupole_coupling_size_MHz": 0.206, "highest_NQR_line_MHz": 0.157}, "H2": {"Vzz_1e21_V_per_m2": 2.96, "asymmetry": 0.08, "isotope": "2H", "quadrupole_coupling_size_MHz": 0.204, "highest_NQR_line_MHz": 0.157}}}, "ground_state": {"method": "r²SCAN+rVV10", "program": "dft", "energy_above_hull_meV_per_atom": 251, "magnetic_order": "antiferromagnetic"}, "notes_on_the_results": {"notes": ["Among the atoms of Cu, Vzz lies along 2 different directions.", "By Löwdin's projections, Cu's d orbitals hold 9.31 electrons, and dxy + dx²−y² − (dxz + dyz)/2 − dz² is −0.56, with z along the axis of Vzz. These counts move charge from anions to cations, so they compare only between sites with like neighbours, and to about 0.03 electron. A positive imbalance makes Vzz more positive, but uneven p orbitals, which aren't counted, often outweigh it.", "Where the asymmetry is near 1, Vzz's sign and axis say little."]}, "run_times": {"this_property": ["r²SCAN+rVV10 single point with electric field gradients (44 atoms, 96 k-points, spin-polarised): 1.7 min on 16 vCPUs (AMD EPYC).", "r²SCAN+rVV10 single point (44 atoms, 96 k-points, spin-polarised): 2.3 min on 16 vCPUs (AMD EPYC).", "Together these used 63 vCPU-minutes."]}}